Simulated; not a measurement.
{"formula": "Zr2CoB6", "space_group": "Pbam", "property": "plasma frequency and Fermi velocity", "method": {"name": "r²SCAN", "program": "The DFT code and BoltzTraP2 26.3.1", "known_error": "In our tests on 28 metals, its plasma frequencies missed the measured ones by 13% in the median and were mostly too high, most of all in the magnets Fe and FeSn, at 1.7 and 2.6 times the measured."}, "notes": ["BoltzTraP2 interpolated the bands from 756 irreducible k-points. The sums over the Fermi surface are at 300 K, without spin–orbit coupling. The plasma frequency is Drude's, unscreened. All electrons are taken to have one mean free path λ, which isn't calculated. Correlations that make electrons heavier are left out.", "These are the figures of the magnetic order that is given, and can change much with that order.", "The remaining notes are on the crystal's structure and ground state.", "r²SCAN puts the magnetic metals Cr, Fe and Co too low in energy beside many of their compounds, so one that has been made can seem unstable, most of all where that element is among its competing phases.", "r²SCAN can give a metal moments that are too large, or that the real one lacks, and can choose the wrong order."], "values": {"plasma_frequency_eV": 1.71, "rms_fermi_velocity_1e5_m_per_s": 2.58, "resistivity_times_mean_free_path_1e-16_ohm_m2": 46.1, "lowest_plasma_frequency_eV": 1.51, "highest_plasma_frequency_eV": 2.0, "resistivity_times_mean_free_path_along_best_axis_1e-16_ohm_m2": 33.9, "resistivity_times_mean_free_path_along_worst_axis_1e-16_ohm_m2": 59.8}, "structure": {"cell": {"a": 8.871, "b": 11.189, "c": 3.39}, "sites": [["Zr", "4g", 0.0564, 0.1306, 0], ["Zr", "4g", 0.1746, 0.4145, 0], ["Co", "4g", 0.143, 0.6809, 0], ["B", "4h", 0.0176, 0.2896, 0.5], ["B", "4h", 0.0522, 0.5647, 0.5], ["B", "4h", 0.1053, 0.9718, 0.5], ["B", "4h", 0.1335, 0.8174, 0.5], ["B", "4h", 0.2038, 0.2386, 0.5], ["B", "4h", 0.249, 0.5806, 0.5]], "relaxed_in": "r²SCAN", "starting_structure": "a calculated one from the Open Quantum Materials Database"}, "ground_state": {"method": "r²SCAN", "program": "dft", "energy_above_hull_meV_per_atom": 20, "magnetic_order": "antiferromagnetic"}, "notes_on_the_results": {"notes": ["The plasma frequency is 2.00 eV along c, 1.57 along a and 1.51 along b, with a root mean square of 1.71. On their own k-mesh, these sums have 0.16 states per eV and atom at the Fermi level.", "The resistivity times λ is 33.9 × 10⁻¹⁶ Ω m² along c, 53.1 along a and 59.8 along b, with a harmonic mean of 46.1."]}, "run_times": {"this_property": ["r²SCAN single point with band energies, 8 runs (36 atoms, 288 k-points, spin-polarised): from 3.2 min (bands at 50 k-points) to 7.1 min (bands at 320 k-points) on 16 vCPUs (Intel Xeon), summing to 39 min.", "BoltzTraP2, band interpolation and Boltzmann transport, 4 runs (36 atoms, 16 bands): from 3 s (126 irreducible k-points) to 6 s (756 irreducible k-points) on 4 vCPUs, summing to 19 s.", "Together these used 11 vCPU-hours."]}}